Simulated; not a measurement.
{"formula": "Si(NH3)2F4·2NH3", "space_group": "Cmce", "property": "electric field gradients and quadrupole couplings", "method": {"name": "r²SCAN+rVV10", "program": "dft", "known_error": "In our tests on 74 crystals, 83 quadrupole couplings of various elements lay typically 10% from the measured ones, and within 25% four times in five, though small ones can be far off."}, "notes": ["The gradients are for atoms at rest. Vzz is the tensor's principal value of largest size. A coupling is the size of eQVzz/h, for the isotope's tabulated quadrupole moment Q (Stone, IAEA, INDC(NDS)-0833, 2021). A site's number counts its element's sites in the structure's order.", "Our tests had no ²H, and no ¹⁴N in a molecule. Where water or a CH₃, NH₃ or NH₄ group turns, a measured coupling is an average, and can be far smaller.", "The remaining notes are on the crystal's structure and ground state.", "In a crystal of molecules, the gap in r²SCAN+rVV10 was typically 35 to 45% narrower than by G₀W₀ in our tests."], "structure": {"cell": {"a": 6.957, "b": 8.023, "c": 12.805}, "sites": [["Si", "4a", 0, 0, 0], ["N", "8f", 0, 0.1062, 0.3049], ["N", "8f", 0, 0.1885, 0.0876], ["H", "8f", 0, 0.1536, 0.167], ["H", "8f", 0, 0.2168, 0.3435], ["H", "16g", 0.1171, 0.0423, 0.3304], ["H", "16g", 0.1177, 0.2379, 0.5757], ["F", "16g", 0.172, 0.087, 0.9238]], "relaxed_in": "r²SCAN+rVV10", "starting_structure": "a calculated one from the Materials Project"}, "values": {"sites": {"Si": {"Vzz_1e21_V_per_m2": -1.43, "asymmetry": 0.01}, "N1": {"Vzz_1e21_V_per_m2": -7.32, "asymmetry": 0.05, "Vzz_axis": "at 67° to the line to its nearest atom, an H", "isotope": "14N", "quadrupole_coupling_size_MHz": 3.62, "highest_NQR_line_MHz": 2.75}, "N2": {"Vzz_1e21_V_per_m2": -3.06, "asymmetry": 0.57, "Vzz_axis": "at 75° to the line to its nearest atom, an H", "isotope": "14N", "quadrupole_coupling_size_MHz": 1.51, "highest_NQR_line_MHz": 1.35}, "H1": {"Vzz_1e21_V_per_m2": 2.05, "asymmetry": 0.06, "isotope": "2H", "quadrupole_coupling_size_MHz": 0.142, "highest_NQR_line_MHz": 0.108}, "H2": {"Vzz_1e21_V_per_m2": 3.57, "asymmetry": 0.1, "isotope": "2H", "quadrupole_coupling_size_MHz": 0.246, "highest_NQR_line_MHz": 0.191}, "H3": {"Vzz_1e21_V_per_m2": 3.59, "asymmetry": 0.12, "isotope": "2H", "quadrupole_coupling_size_MHz": 0.248, "highest_NQR_line_MHz": 0.194}, "H4": {"Vzz_1e21_V_per_m2": 3.22, "asymmetry": 0.03, "isotope": "2H", "quadrupole_coupling_size_MHz": 0.222, "highest_NQR_line_MHz": 0.169}, "F": {"Vzz_1e21_V_per_m2": 11.5, "asymmetry": 0.11}}}, "ground_state": {"method": "r²SCAN+rVV10", "program": "dft", "energy_above_hull_meV_per_atom": 0, "magnetic_order": "none"}, "notes_on_the_results": {"notes": ["By Löwdin's projections, N1's p orbital along the axis of Vzz holds 1.75 electrons, and the two across it 1.32 each on average; N2's p orbital along the axis of Vzz holds 1.55 electrons, and the two across it 1.39 each on average. These counts move charge from anions to cations, so they compare only between sites with like neighbours, and to about 0.03 electron. In our tests such counts followed large changes of a gradient, but not always those of about 10%."]}, "run_times": {"this_property": ["r²SCAN+rVV10 single point with electric field gradients (42 atoms, 147 k-points): 13 s on 16 vCPUs (Intel Xeon).", "r²SCAN+rVV10 single point (42 atoms, 147 k-points): 14 s on 16 vCPUs (Intel Xeon).", "Together these used 7.2 vCPU-minutes."]}}